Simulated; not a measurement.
{"formula": "Mg2ZnAl2", "space_group": "C2/c", "property": "relaxed structure and formation energy", "method": {"name": "r²SCAN", "program": "dft", "known_error": "On alloys and other crystals with few anions or none in our tests, it missed measured formation enthalpies by 0.05 eV per atom and volumes by 1.5% on average. Its competing phases and elements may have used any of our builds. Put on one zero, their energies agreed within 0.13 meV per atom in nine of ten, but about one magnetic run in fifty ended in another state."}, "notes": ["A learned potential took the relaxation's first steps, and DFT finished it. No distortion of lower symmetry was looked for, except any that an order of spins or orbitals brings, so the crystal may be unstable against one.", "The hull is built from a list of measured and predicted phases of these elements, in the same method. Most of those were relaxed by a learned potential and then loosely by DFT, which in a few left the potential's cell as it was.", "The states at the Fermi level are averaged over about 0.1 eV.", "The formation energy is relative to hcp Mg, hcp Zn and fcc Al.", "Our list of phases has no other structure of this formula, so none was compared."], "values": {"formation_energy_eV_per_atom": 0.03, "energy_above_hull_meV_per_atom": 90, "cohesive_energy_eV_per_atom": 2.39, "band_gap_eV": 0.0, "states_at_fermi_level_per_eV_per_atom": 0.31, "unenhanced_sommerfeld_coefficient_mJ_per_K2_per_mol_of_atoms": 0.72, "density_g_per_cm3": 2.89, "volume_Å3_per_atom": 19.3, "magnetic_order": "none", "dimensions_of_bonding": 3, "is_polar": false, "nearest_neighbours_Å": {"Zn–Zn": 2.46, "Zn–Al": 2.6, "Mg–Zn": 2.86}, "neighbours": {"Mg": "2 Zn at 2.86 and 2.92 Å, 5 Al at 2.89 to 3.26 Å and 6 Mg at 3.24 to 3.56 Å", "Zn": "2 Zn at 2.46 Å, 4 Al (2 at 2.60 and 2 at 2.61 Å) and 4 Mg (2 at 2.86 and 2 at 2.92 Å)", "Al": "2 Zn at 2.60 and 2.61 Å, 3 Al (1 at 2.60 and 2 at 2.75 Å) and 5 Mg at 2.89 to 3.26 Å"}, "lowest_mixture_of_other_formulas": [{"formula": "MgAl2", "space_group": "P6_3/mmc", "share_of_atoms": 0.5, "formation_energy_eV_per_atom": -0.012, "structure_is_from": "the Materials Project"}, {"formula": "Mg3Zn2Al", "space_group": "Fd-3m", "share_of_atoms": 0.4, "formation_energy_eV_per_atom": -0.094, "structure_is_by_analogy": true}, {"formula": "MgZn2", "space_group": "P6_3/mmc", "share_of_atoms": 0.1, "formation_energy_eV_per_atom": -0.165, "structure_is_from": "the Materials Project"}], "energy_above_that_mixture_meV_per_atom": 90}, "structure": {"cell": {"a": 11.073, "b": 7.106, "c": 4.925, "beta": 95.09}, "sites": [["Mg", "8f", 0.0999, 0.1669, 0.0245], ["Zn", "4e", 0, 0.5065, 0.25], ["Al", "8f", 0.2002, 0.4131, 0.5327]], "relaxed_in": "r²SCAN", "before_relaxation": {"source": "a calculated one from the Alexandria database", "space_group": "C2/c", "cell": {"a": 11.373, "b": 7.011, "c": 4.994, "beta": 97.38}, "sites": [["Mg", "8f", 0.0993, 0.1606, 0.0293], ["Zn", "4e", 0, 0.5049, 0.25], ["Al", "8f", 0.1985, 0.4132, 0.5466]]}}, "notes_on_the_results": {"notes": ["No moments survive from a start with parallel spins."]}, "run_times": {"relaxation_and_ground_state": ["The learned potential PET-MAD, first guess at the structure, which DFT may not use (10 atoms): 16 s on 4 vCPUs (AMD EPYC).", "r²SCAN single point, 2 runs (10 atoms): 11 s (192 k-points, light settings) and 14 s (48 k-points, spin-polarised) on 4 vCPUs.", "r²SCAN single point, 2 runs (10 atoms): 5 s (192 k-points, spin-polarised, light settings) and 7 s (480 k-points) on 16 vCPUs (AMD EPYC).", "r²SCAN relaxation, 2 runs (10 atoms): 10 s (224 k-points, 6 steps) and 14 s (480 k-points, 5 steps) on 16 vCPUs (AMD EPYC).", "r²SCAN single point with band energies (10 atoms, 252 k-points, bands at 326 k-points): 6 s on 16 vCPUs (AMD EPYC).", "Together these used 14 vCPU-minutes."]}}